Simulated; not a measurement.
{"formula": "CaO2", "space_group": "C2/c", "property": "point defect", "of": {"defect": "F on O's site"}, "method": {"name": "r²SCAN supercell at one k-point, searched from several starting structures in PBEsol, corrected for its size, and set against HSE06's band edges", "program": "VASP 6.6.1, with our DFT code for the band edges and the permittivity, and pydefect 0.10.1 for the correction", "known_error": "Twenty donors' levels were 0.15 eV from measured ones on average, but the seven deeper than 0.1 eV were 0.4 off and the worst 1.4, and localised holes were up to 0.8 eV too deep; formation energies were 0.5 eV off for Schottky and Frenkel pairs, nearly all in halides, and a like calculation of neutral oxygen vacancies was 0.8 eV off."}, "notes": ["Charges from +1 to −1 were calculated, in a supercell of 72 atoms whose images lie 10.6 Å apart. There, at one mean-value k-point, away from Γ, VASP relaxed eleven defect structures with PBEsol, and then, with r²SCAN, the best at each charge that the defect held. A relaxation stops, often at its first step in the second functional, once it is predicted to gain under 4 meV more in the first or 8 meV in the second, and that gain is counted. One that runs out of steps may have up to 50 meV left. The size correction (after Kumagai and Oba) uses a static permittivity of 7.7 to 9.2 by axis.", "The remaining notes are on the crystal's structure and ground state.", "The gap in r²SCAN is typically 20 to 30% too narrow, by our tests."], "caution": "Some of these results are doubtful; see the notes after them.", "structure": {"cell": {"a": 6.768, "b": 3.636, "c": 6.995, "beta": 118.15}, "sites": [["Ca", "4e", 0, 0.1422, 0.25], ["O", "8f", 0.2434, 0.1434, 0.0879]], "relaxed_in": "r²SCAN", "starting_structure": "a calculated one from the Open Quantum Materials Database"}, "values": {"host_band_gap_eV": 5.17, "stable_charges": [1, 0, -1], "transition_levels": [{"charges": "+1/0", "above_valence_band_eV": null, "below_conduction_band_eV": null}, {"charges": "0/-1", "above_valence_band_eV": 1.94, "below_conduction_band_eV": 3.23, "kind": "hole localised at the defect"}], "formation_energy_with_fermi_level_at_valence_band_top_eV": {"+1": 0.6, "0": 0.86, "-1": 2.8}, "formation_energy_with_fermi_level_in_mid_gap_eV": 0.22, "growth_for_these_energies": {"chemical_potentials_from_elements_at_0_K_eV": {"F": -3.17, "O": -0.03}, "in_equilibrium_with": ["solid CaO from the Materials Project", "solid CaF₂ from the Materials Project"]}, "unpaired_electrons": {"+1": 0, "0": 1, "-1": 0}, "capture_of_a_carrier": {"charge_before": 0, "captures": "electron", "zero_phonon_line_eV": 3.23, "relaxation_energy_eV": 1.24, "mean_phonon_energy_meV": 46, "huang_rhys_factor": 27.1, "classical_barrier_to_nonradiative_capture_eV": 0.79, "emission_peak_if_radiative_eV": 1.98, "emission_width_at_300_K_eV": 0.67}}, "ground_state": {"method": "r²SCAN", "program": "our DFT code", "energy_above_hull_meV_per_atom": 0, "magnetic_order": "none"}, "notes_on_the_results": {"notes": ["Aligned by the mean electrostatic potential, HSE06's valence-band top lies 0.82 eV below r²SCAN's, and its conduction-band bottom 0.77 eV above r²SCAN's, whose gap is 3.57 eV with the supercell's settings. Unless it is said below, a deep level stays put while those edges move, so its depth changes by that edge's shift.", "The level (+1/0) isn't settled, since if the localised hole comes out too deep, it comes out too near the valence band. The crossing (+1/−1) doesn't depend on that, and lies 1.10 eV above the valence-band top. At the level (0/−1) the hole is localised on a single O (one with 4 Ca neighbours). Its energy is taken from the orbital that it empties, in the distorted cell with that orbital filled, since r²SCAN would spread it out, and moves with the valence-band top from r²SCAN to HSE06.", "At a charge of +1, it has 4 Ca at 2.36 to 2.45 Å and 2 O at 2.69 to 2.84 Å, where O had 2 O at 1.49 to 2.88 Å and 4 Ca at 2.40 Å, and one O atom has moved 1.3 Å away from the defect's site. At a charge of −1, it has 4 Ca at 2.18 to 2.56 Å and 2 O at 2.44 to 2.56 Å, where O had 1 O at 1.49 Å and 2 Ca at 2.39 Å, and lies 0.6 Å off the site. At a charge of 0 the defect has the localised hole. 71% of its orbital is on one O, with 10% on another O and 8% on one F nearby. The first O's 4 bonds to Ca, of 2.15 to 2.29 Å, lengthen by between 0.09 and 0.17 Å. Farther out, one F at 2.44 Å moves most, by 0.27 Å inwards.", "By these energies the crystal can't form from O₂ at 1000 K and 1 bar (−1.10 eV for O), so the growth that needs the least of that gas is taken, whether or not it is the best.", "At a charge of 0 the defect can capture an electron from the conduction-band bottom, which frees 3.23 eV. The atoms then move, by 2.6 amu^½ Å in mass-weighted distance, and give 1.24 eV to phonons, so the emission peaks at 1.98 eV. Of that relaxation, 0.37 eV is the correction for the cell's size, mostly for the ions' polarisation beyond it. The motion and its forces are only those within the cell. By the forces that set off that motion, the phonons' mean energy is 46 meV, and so the Huang–Rhys factor is 27. That makes the band 0.56 eV wide at half its height in the cold, and 0.67 eV at 300 K. The two states' parabolas cross 0.79 eV up, which is the classical barrier to capture without light. Any error in HSE06's gap passes into these energies. Stiff modes rule the phonons' mean energy, so the Huang–Rhys factor is a lower bound. The electron is taken from its band's edge, though by this method it first traps itself in this crystal, by 2.43 eV, which would lower the zero-phonon line by as much. In our tests in GaN, this method's emission peaks were 0.15 to 0.9 eV too low.", "By this method a hole also traps itself in the perfect crystal, by 0.79 eV, so no more than the rest of its depth binds it to the defect.", "These numbers aren't settled, and are only for information. Counted from the valence-band top, the runs put the level (+1/0) at 0.26 eV.", "With the Fermi level less than 2.37 eV below the conduction-band bottom its energy is below zero, so it would form until it had pushed the Fermi level back.", "Only the nearest neighbours are listed, so longer bonds may be left out. HSE06 often makes so wide a gap too narrow, by a few tenths of an eV or, in the widest, by over 2 eV, so levels may lie further from one edge or both than is given, and one just inside the true gap may be missed. The edges' error also passes into the formation energies of charged states, and of those with a shallow or localised carrier.", "Another form of this crystal is 4 meV per atom lower, so this one may be unstable to a distortion that this supercell can't hold."]}, "run_times": {"this_property": ["Our DFT code, r²SCAN single point (6 atoms, 128 k-points): 6 s on 4 vCPUs (AMD EPYC).", "Our DFT code, HSE06 single point with band energies (6 atoms, 64 k-points, bands at 2 k-points): 16 s on 16 vCPUs (AMD EPYC).", "Our DFT code, r²SCAN single point with band energies (6 atoms, 256 k-points, bands at 4 k-points): 6 s on 4 vCPUs (AMD EPYC).", "Our DFT code, r²SCAN DFPT Γ-point phonons, permittivity and Born charges with their ground state (6 atoms, 128 k-points, further k-points of its own for the field's response): 12 s on 16 vCPUs (AMD EPYC).", "pydefect, finite-size charge corrections, 24 runs: 2 to 4 s each on 4 vCPUs, summing to 70 s.", "Its runs, timed or not, include those on the perfect crystal, and any on an element, but not those behind its hull of competing phases."]}}